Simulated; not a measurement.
{"material": "Ba(110) on ZrN(001) (rock salt structure)", "family": "metal films on conducting carbides and nitrides", "design": {"metal": "Ba(110)", "substrate": "ZrN(001)"}, "interface": "Ba(110) on ZrN(001) (rock salt structure)", "metal_structure": "bcc", "model": "A clean film on a clean face, at 0 K. It is strained to a common cell with at least six of its atoms to a layer, and never to a smaller one or a multiple of that, even where the two lattices match, so it usually meets the face at many different sites. The work of adhesion is the work to part them, or twice the metal's surface energy if that is less. The contact angle follows from it by the Young–Dupré equation.", "method": "r²SCAN+rVV10 with PAW at 450 eV, in the DFT code. The learned potential PET-MAD searched for the face's reconstruction and the film's placing, and DFT relaxed the lowest that it found, with the ceramic's lower half held and the film's outer layers rigid. There is no dipole correction. Each material's crystal and surface energy, and an insulator's band edges, were calculated once beforehand, and aren't among this design's timed runs.", "check_against_measurements": {"summary": "The work of adhesion was compared with published wetting, mostly read at second hand (Samsonov 1980, Xiao 1996, Nicholas 1998, Frage 2002, and others). Nearly all is of liquid drops, whose works were divided by 0.78, the median ratio of the liquids' measured tensions to the calculated surface energies. Only six pairs on these crystals were scored, too few for a verdict. Changes between Ag, Cu, Co and Ni on TiN were 0.89 J/m² off, against 1.68 for predicting none. The one change of substrate was 2.7 J/m² off, against a single doubtful angle for Co on ZrN, so the least change is supported only for a change of metal. On TiN and TiC, Ag, Cu, Co and Sn came out 0.5 to 1.2 J/m² too high. Pairs that reacted in the laboratory or were disputed were left out, though some are allowed here, such as Co on TiC. The angle was not scored, and the height is unchecked. Those six are all on the rock salt structure. Two that were found later, Cu on Mo₂C and Ag on Ti₂SnC, were missed by 0.1 and 0.2 J/m². The second was calculated to wet fully, so its value is just twice silver's surface energy. The other structures are unchecked, as are films of Sb, Bi and compounds.", "properties": {"work of adhesion": {"bar": "missed, with an error in a change of 1.30 J/m² where at most 0.45 was allowed, on 4 independent changes where 8 were needed", "least_change_taken_as_resolved": "1.5 J/m²"}}}, "work_of_adhesion_J_per_m2": 0.8, "work_to_part_J_per_m2": 0.88, "work_to_part_before_sides_relax_J_per_m2": 1.04, "work_to_part_by_PET_MAD_J_per_m2": 0.58, "given_back_as_sides_relax_J_per_m2": {"film": 0.09, "ceramic": 0.07}, "contact_angle_degrees": 0, "metal_surface_energy_J_per_m2": 0.4, "ceramic_surface_energy_mean_of_both_faces_J_per_m2": 1.92, "first_layer_above_highest_ceramic_atom_angstrom": 2.98, "first_layer_to_nearest_ceramic_atom": {"Ba–Zr": {"least_angstrom": 3.33, "mean_angstrom": 3.53, "film_atoms": 6, "film_atoms_near_the_least": 5, "near_means_within_angstrom": 0.35}, "Ba–N": {"least_angstrom": 3.01, "mean_angstrom": 3.15, "film_atoms": 6, "film_atoms_near_the_least": 5, "near_means_within_angstrom": 0.35}}, "in_the_top_angstrom_of_a_cell_of_the_bare_face": "1 N and 1 Zr", "area_angstrom2": 104.8, "film_principal_strains": [0.0216, -0.0368], "angle_as_laid_between_film_shortest_in_plane_bond_and_face_shortest_repeat_degrees": 7.1, "k_mesh": [4, 2, 1], "structure_relaxed_by_PET_MAD": {"cell_angstrom": [[3.237, 6.473, 0.0], [-12.946, 6.473, 0.0], [0.0, 0.0, 31.815]], "elements": ["Zr", "Zr", "Zr", "Zr", "Zr", "Zr", "Zr", "Zr", "Zr", "Zr", "N", "N", "N", "N", "N", "N", "N", "N", "N", "N", "Zr", "Zr", "Zr", "Zr", "Zr", "Zr", "Zr", "Zr", "Zr", "Zr", "N", "N", "N", "N", "N", "N", "N", "N", "N", "N", "Zr", "Zr", "Zr", "Zr", "Zr", "Zr", "Zr", "Zr", "Zr", "Zr", "N", "N", "N", "N", "N", "N", "N", "N", "N", "N", "Zr", "Zr", "Zr", "Zr", "Zr", "Zr", "Zr", "Zr", "Zr", "Zr", "N", "N", "N", "N", "N", "N", "N", "N", "N", "N", "Ba", "Ba", "Ba", "Ba", "Ba", "Ba", "Ba", "Ba", "Ba", "Ba", "Ba", "Ba", "Ba", "Ba", "Ba", "Ba", "Ba", "Ba", "Ba", "Ba", "Ba", "Ba", "Ba", "Ba"], "positions_angstrom": [[-8.092, 8.091, 5.649], [-8.092, 11.328, 5.649], [-4.855, 4.854, 5.649], [-4.855, 8.091, 5.649], [-8.092, 4.854, 5.649], [-1.618, 4.854, 5.649], [-1.618, 8.091, 5.649], [-11.328, 8.091, 5.649], [1.618, 4.854, 5.649], [-1.618, 1.618, 5.649], [-9.709, 9.709, 5.5], [-9.709, 12.946, 5.5], [-6.473, 6.472, 5.5], [-6.473, 9.709, 5.5], [-9.709, 6.472, 5.5], [-3.236, 6.472, 5.5], [-3.236, 9.709, 5.5], [0.0, 3.236, 5.5], [0.0, 6.472, 5.5], [-3.236, 3.236, 5.5], [-9.71, 6.473, 7.828], [-9.71, 9.71, 7.828], [-6.473, 3.236, 7.828], [-6.473, 6.473, 7.828], [-6.473, 9.71, 7.828], [-3.236, 3.236, 7.828], [-3.236, 6.473, 7.828], [0.0, 0.0, 7.828], [-0.0, 3.236, 7.828], [-0.0, 6.473, 7.828], [-8.091, 8.091, 7.828], [-8.091, 11.328, 7.828], [-4.855, 4.855, 7.828], [-4.855, 8.091, 7.828], [-8.091, 4.855, 7.828], [-1.618, 4.855, 7.828], [-1.618, 8.091, 7.828], [-11.328, 8.091, 7.828], [1.618, 4.855, 7.828], [-1.618, 1.618, 7.828], [-8.085, 8.108, 10.117], [-8.094, 11.339, 10.124], [-4.851, 4.85, 10.08], [-4.873, 8.093, 10.075], [-8.095, 4.866, 10.084], [-1.62, 4.843, 10.12], [-1.6, 8.081, 10.085], [-11.334, 8.1, 10.116], [1.619, 4.849, 10.133], [-1.623, 1.611, 10.131], [-9.702, 9.715, 10.206], [-0.001, 0.0, 10.209], [-6.473, 6.476, 10.168], [-6.472, 9.721, 10.186], [-9.704, 6.487, 10.184], [-3.236, 6.472, 10.153], [-6.471, 3.233, 10.143], [-0.004, 3.233, 10.205], [0.006, 6.461, 10.196], [-3.232, 3.229, 10.19], [-9.683, 6.489, 12.323], [-9.681, 9.709, 12.389], [-3.239, 9.689, 12.244], [-6.454, 6.449, 12.318], [-6.426, 9.737, 12.357], [-3.287, 3.242, 12.375], [-3.262, 6.492, 12.269], [3.233, 6.468, 12.402], [-0.026, 3.228, 12.381], [-0.02, 6.454, 12.382], [-8.052, 8.094, 12.49], [-8.058, 11.36, 12.478], [-4.869, 4.85, 12.464], [-4.85, 8.095, 12.438], [-8.062, 4.849, 12.439], [-1.66, 4.871, 12.475], [-1.642, 8.082, 12.447], [-11.319, 8.096, 12.455], [1.614, 4.829, 12.475], [-1.644, 1.607, 12.497], [-1.944, 1.591, 15.547], [-2.221, 5.489, 15.46], [-6.49, 3.838, 15.63], [-7.49, 8.057, 15.524], [-11.012, 5.589, 15.532], [1.611, 4.089, 15.513], [0.011, 0.522, 19.208], [-0.492, 4.842, 19.286], [-4.266, 2.672, 19.161], [-4.838, 6.992, 19.012], [-8.682, 4.828, 19.182], [-9.24, 9.136, 19.207], [-2.162, 1.589, 22.773], [-2.702, 5.904, 22.773], [-6.478, 3.747, 22.773], [-7.017, 8.062, 22.773], [-10.793, 5.904, 22.773], [1.614, 3.747, 22.773], [-0.004, 0.51, 26.315], [-0.544, 4.826, 26.315], [-4.32, 2.668, 26.315], [-4.859, 6.983, 26.315], [-8.635, 4.826, 26.315], [-9.175, 9.141, 26.315]]}, "structure_relaxed_by_DFT": {"cell_angstrom": [[3.237, 6.473, 0.0], [-12.946, 6.473, 0.0], [0.0, 0.0, 31.815]], "elements": ["Zr", "Zr", "Zr", "Zr", "Zr", "Zr", "Zr", "Zr", "Zr", "Zr", "N", "N", "N", "N", "N", "N", "N", "N", "N", "N", "Zr", "Zr", "Zr", "Zr", "Zr", "Zr", "Zr", "Zr", "Zr", "Zr", "N", "N", "N", "N", "N", "N", "N", "N", "N", "N", "Zr", "Zr", "Zr", "Zr", "Zr", "Zr", "Zr", "Zr", "Zr", "Zr", "N", "N", "N", "N", "N", "N", "N", "N", "N", "N", "Zr", "Zr", "Zr", "Zr", "Zr", "Zr", "Zr", "Zr", "Zr", "Zr", "N", "N", "N", "N", "N", "N", "N", "N", "N", "N", "Ba", "Ba", "Ba", "Ba", "Ba", "Ba", "Ba", "Ba", "Ba", "Ba", "Ba", "Ba", "Ba", "Ba", "Ba", "Ba", "Ba", "Ba", "Ba", "Ba", "Ba", "Ba", "Ba", "Ba"], "positions_angstrom": [[-8.092, 8.091, 5.649], [-8.092, 11.328, 5.649], [-4.855, 4.854, 5.649], [-4.855, 8.091, 5.649], [-8.092, 4.854, 5.649], [-1.618, 4.854, 5.649], [-1.618, 8.091, 5.649], [-11.328, 8.091, 5.649], [1.618, 4.854, 5.649], [-1.618, 1.618, 5.649], [-9.709, 9.709, 5.5], [-9.709, 12.946, 5.5], [-6.473, 6.472, 5.5], [-6.473, 9.709, 5.5], [-9.709, 6.472, 5.5], [-3.236, 6.472, 5.5], [-3.236, 9.709, 5.5], [0.0, 3.236, 5.5], [0.0, 6.472, 5.5], [-3.236, 3.236, 5.5], [-9.71, 6.473, 7.828], [-9.71, 9.71, 7.828], [-6.473, 3.236, 7.828], [-6.473, 6.473, 7.828], [-6.473, 9.71, 7.828], [-3.236, 3.236, 7.828], [-3.236, 6.473, 7.828], [0.0, 0.0, 7.828], [0.0, 3.236, 7.828], [0.0, 6.473, 7.828], [-8.091, 8.091, 7.828], [-8.091, 11.328, 7.828], [-4.855, 4.855, 7.828], [-4.855, 8.091, 7.828], [-8.091, 4.855, 7.828], [-1.618, 4.855, 7.828], [-1.618, 8.091, 7.828], [-11.328, 8.091, 7.828], [1.618, 4.855, 7.828], [-1.618, 1.618, 7.828], [-8.08, 8.107, 10.126], [-8.09, 11.339, 10.136], [-4.852, 4.847, 10.088], [-4.873, 8.092, 10.07], [-8.093, 4.868, 10.09], [-1.622, 4.839, 10.127], [-1.601, 8.072, 10.082], [-11.329, 8.097, 10.111], [1.618, 4.848, 10.138], [-1.625, 1.608, 10.143], [-9.703, 9.715, 10.192], [-0.002, -0.001, 10.197], [-6.473, 6.471, 10.161], [-6.47, 9.722, 10.167], [-9.705, 6.487, 10.166], [-3.239, 6.469, 10.137], [-6.474, 3.232, 10.107], [-0.006, 3.23, 10.188], [0.0, 6.456, 10.183], [-3.24, 3.231, 10.176], [-9.669, 6.5, 12.351], [-9.673, 9.708, 12.404], [-3.236, 9.674, 12.246], [-6.447, 6.457, 12.348], [-6.426, 9.74, 12.363], [-3.286, 3.234, 12.382], [-3.274, 6.497, 12.298], [3.234, 6.475, 12.414], [-0.026, 3.224, 12.392], [-0.028, 6.449, 12.389], [-8.042, 8.103, 12.458], [-8.049, 11.378, 12.458], [-4.876, 4.835, 12.421], [-4.859, 8.098, 12.367], [-8.047, 4.84, 12.402], [-1.673, 4.872, 12.445], [-1.642, 8.072, 12.391], [-11.317, 8.098, 12.413], [1.611, 4.81, 12.453], [-1.649, 1.6, 12.476], [-1.95, 1.571, 15.471], [-2.279, 5.521, 15.431], [-6.566, 4.068, 15.465], [-7.399, 8.11, 15.45], [-10.976, 5.597, 15.457], [1.596, 4.029, 15.492], [0.004, 0.512, 19.125], [-0.511, 4.828, 19.225], [-4.296, 2.683, 19.04], [-4.845, 7.001, 18.954], [-8.666, 4.842, 19.142], [-9.201, 9.154, 19.136], [-2.157, 1.587, 22.725], [-2.697, 5.902, 22.725], [-6.473, 3.745, 22.725], [-7.012, 8.06, 22.725], [-10.788, 5.902, 22.725], [1.619, 3.745, 22.725], [0.0, 0.508, 26.266], [-0.539, 4.824, 26.266], [-4.315, 2.666, 26.266], [-4.854, 6.981, 26.266], [-8.63, 4.824, 26.266], [-9.17, 9.139, 26.266]]}, "work_of_adhesion_is_capped": "The calculated work to part is larger than the metal's own work of cohesion, so the work of adhesion is the latter. The work to part is the interface's, and a margin of under about 0.1 J/m² doesn't settle which would break first.", "run_times": ["search of a film's placings with PET-MAD (104 atoms): 84 s on 16 vCPUs (AMD EPYC).", "r²SCAN+rVV10 relaxation of a slab, 5 runs (24 to 104 atoms): 20 to 592 s each on 16 vCPUs (AMD EPYC, Intel Xeon)."]}